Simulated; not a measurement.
{"formula": "Mg2TiZn3", "space_group": "P4/mmm", "property": "optical response and colour of a metal", "method": {"name": "r²SCAN", "program": "dft", "known_error": "In our tests on 21 metals, its reflectance near 633 nm missed the measured one by 4 percentage points in the median, but by 19 to 28 in copper, TiN and AuAl₂, and in an earlier test by 38 in VN."}, "notes": ["The spectrum is that of independent particles, without local fields or spin–orbit coupling. The free electrons' damping isn't calculated, but taken as 0.1 eV. The transitions between bands are smeared by 0.1 eV, and their lifetimes, which would smooth peaks and dips, are left out.", "A reflectance is a flat surface's at normal incidence, and the colour is that of its mirror reflection in daylight. They and ε are means over polarisations. The film is free-standing and has that mean ε, and the sunlight is AM1.5G. The sphere is far smaller than the wavelength, and a value for a range is a mean over photon energy. The dip is the lowest clear local minimum from 390 to 750 nm, and its place is only rough.", "The lowest plasmon is taken as the first energy at which ε₁ rises through zero with an ε₂ under 2, or under 5 if that zero is sharp. The strongest peak of energy loss can lie far higher. Over 8 eV ε₁ often grazes zero, so the plasmon can be many eV wide, and another zero could have counted. Its energy hasn't been tested against measurement."], "values": {"unscreened_plasma_energy_of_free_electrons_eV": 4.5, "least_unscreened_plasma_energy_over_polarisations_eV": 3.57, "polarisation_of_plasmon_and_onset": "across c", "lowest_plasmon_eV": 13.76, "interband_onset_eV": null, "reflectance_percent": {"450 nm": 56, "550 nm": 60, "633 nm": 61, "650 nm": 61}, "permittivity_at_633_nm": {"ε1": -4.6, "ε2": 25}, "dip_in_reflectance": {"wavelength_nm": 470, "reflectance_percent": 56}, "interband_ε2": {"0.5 eV": 74, "0.75 eV": 53, "1 eV": 43, "1.25 eV": 43, "1.5 eV": 34, "2 eV": 25, "3 eV": 24, "5 eV": 3.4}, "plasmonic_quality_−ε1/ε2_at_633_nm": 0.19, "colour_CIELAB": {"L*": 82, "a*": 1, "b*": 3, "C*": 3}, "sunlight_absorbed_by_an_opaque_piece_percent": 35, "daylight_through_a_10_nm_film_percent": 19, "width_of_hyperbolic_range_eV": 0.0, "absorption_of_a_small_sphere_in_water_um2_per_um3": {"400 to 700 nm": 12, "700 to 1350 nm": 3.8}, "mean_interband_ε2_from_800_to_2500_nm": 48}, "structure": {"cell": {"a": 3.103, "c": 10.273}, "sites": [["Mg", "2g", 0, 0, 0.3268], ["Ti", "1a", 0, 0, 0], ["Zn", "1d", 0.5, 0.5, 0.5], ["Zn", "2h", 0.5, 0.5, 0.1553]], "relaxed_in": "r²SCAN", "starting_structure": "a calculated one from the Alexandria database"}, "ground_state": {"method": "r²SCAN", "program": "dft", "energy_above_hull_meV_per_atom": 59, "magnetic_order": "none"}, "notes_on_the_results": {"notes": ["The free electrons' plasma energy is 4.50 eV (4.9 across c and 3.6 along c). The plasmon is given for light polarised across c, where the crystal conducts best. With the transitions between bands, the lowest plasmon lies at 13.76 eV, where that polarisation's ε₁ rises through zero and ε₂, with the free electrons' part, is 0.37.", "For light polarised across c, the ε₂ of the transitions between bands is already over 1 at 0.3 eV, the lowest energy that is looked at, so no onset is given. A clear window, in which it stays under 1 just above the plasmon, is looked for only where the plasmon lies under 5 eV.", "At 633 nm, depending on the polarisation, it reflects 60% across c and 63% along c, a contrast of 3 points.", "The absorption of a small sphere of it in water has no strong, clear peak between 0.5 and 5 eV, but rises to 99 μm² per μm³ by 5 eV. The sphere's plasmon needs ε₁ near −3.5 and a small ε₂.", "From 0.50 eV to 1.52 eV, ε₁ is negative for one polarisation and positive for another, and that is the widest of several such stretches. But to count as hyperbolic it has to be larger in size than ε₂ in both, and no such range is 0.05 eV wide. Within that stretch it comes nearest at 0.64 eV, where ε is −49 + 74i across c and 15 + 60i along c."]}, "run_times": {"this_property": ["r²SCAN single point with independent-particle optics (6 atoms, 588 k-points, 147-point k-mesh for the optics, 71 bands, k·p interpolation between the k-points): 37 s on 4 vCPUs (AMD EPYC)."]}}